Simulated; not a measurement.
{"formula": "Gd8Sn3O8", "space_group": "C2/m", "property": "relaxed structure and formation energy", "method": {"name": "r²SCAN", "program": "dft", "known_error": "On oxides and halides in our tests, it missed measured formation enthalpies by 0.07 eV per atom and volumes by 1% on average. Its competing phases and elements may have used any of our builds. Put on one zero, their energies agreed within 0.13 meV per atom in nine of ten, but about one magnetic run in fifty ended in another state."}, "notes": ["A learned potential took the relaxation's first steps, and DFT finished it. No distortion of lower symmetry was looked for, except any that an order of spins or orbitals brings, so the crystal may be unstable against one.", "The values with spin–orbit coupling rest on a further run, with no atom moved and the spins started along c. All the others leave it out.", "The hull is built from a list of measured and predicted phases of these elements, in the same method. Most of those were relaxed by a learned potential and then loosely by DFT, which in a few left the potential's cell as it was.", "The states at the Fermi level are averaged over about 0.1 eV.", "A label such as Gd1 counts that element's sites, in the structure's order.", "Our list of phases has no other structure of this formula, so none was compared.", "Without a U, r²SCAN can turn an insulating oxide or halide with moments into a metal.", "r²SCAN can choose the wrong magnetic order in a metal."], "caution": "Some of these results are doubtful; see the notes after them.", "values": {"formation_energy_eV_per_atom": -2.845, "energy_above_hull_meV_per_atom": 0, "cohesive_energy_eV_per_atom": 6.25, "band_gap_eV": 0.0, "states_at_fermi_level_per_eV_per_atom": 0.06, "unenhanced_sommerfeld_coefficient_mJ_per_K2_per_mol_of_atoms": 0.13, "density_g_per_cm3": 7.72, "volume_Å3_per_atom": 19.73, "magnetic_order": "antiferromagnetic", "kind_of_order_is_decided_in_this_method": false, "net_moment_μB_per_formula_unit": 0.0, "formation_energy_with_spin_orbit_eV_per_atom": -2.847, "band_gap_with_spin_orbit_eV": 0.0, "states_at_fermi_level_with_spin_orbit_per_eV_per_atom": 0.06, "dimensions_of_bonding": 3, "is_polar": false, "nearest_neighbours_Å": {"Gd–O": 2.2, "Gd–Sn": 3.31}, "neighbours": {"Gd1": "4 O (1 at 2.20, 2 at 2.27 and 1 at 2.36 Å) and 2 Sn at 3.45 Å [GdO₄, with angles of 84, 104, 114 and 165°]", "Gd2": "4 O (3 at 2.25 and 1 at 2.32 Å) and 4 Sn (2 at 3.42 and 2 at 3.45 Å)", "Gd3": "4 O (2 at 2.27, 1 at 2.28 and 1 at 2.46 Å) and 2 Sn at 3.31 Å [GdO₄, with angles of 82, 98, 114 and 179°]", "Gd4": "4 O (1 at 2.20, 2 at 2.25 and 1 at 2.74 Å), 4 Sn (2 at 3.39 and 2 at 3.56 Å) and 5 Gd (2 at 3.57, 2 at 3.64 and 1 at 3.72 Å)", "Sn1": "8 Gd (4 at 3.45 and 4 at 3.56 Å) and 2 Sn at 3.61 Å", "Sn2": "8 Gd at 3.31 to 3.45 Å and 1 Sn at 3.61 Å", "O1 and O3": "4 Gd at 2.20 to 2.32 Å", "O2": "4 Gd (2 at 2.27, 1 at 2.36 and 1 at 2.46 Å)", "O4": "4 Gd (2 at 2.27, 1 at 2.28 and 1 at 2.74 Å)"}, "lowest_mixture_of_other_formulas": [{"formula": "Gd2O3", "space_group": "Ia-3", "share_of_atoms": 0.658, "formation_energy_eV_per_atom": -3.722, "structure_is_from": "the Materials Project"}, {"formula": "GdSn", "space_group": "Cmcm", "share_of_atoms": 0.263, "formation_energy_eV_per_atom": -0.815, "structure_is_by_analogy": true}, {"formula": "GdSnO", "space_group": "P4/nmm", "share_of_atoms": 0.079, "formation_energy_eV_per_atom": -2.305, "structure_is_by_analogy": true}], "energy_above_that_mixture_meV_per_atom": 0}, "structure": {"cell": {"a": 14.07, "b": 3.809, "c": 14.999, "beta": 111.19}, "sites": [["Gd", "4i", 0.1214, 0, 0.6476], ["Gd", "4i", 0.2815, 0, 0.9137], ["Gd", "4i", 0.3556, 0, 0.5762], ["Gd", "4i", 0.4483, 0, 0.1782], ["Sn", "2a", 0, 0, 0], ["Sn", "4i", 0.1619, 0, 0.2499], ["O", "4i", 0.1213, 0, 0.7939], ["O", "4i", 0.1685, 0, 0.5118], ["O", "4i", 0.2946, 0, 0.0677], ["O", "4i", 0.471, 0, 0.3672]], "relaxed_in": "r²SCAN", "before_relaxation": {"source": "a guess, made by putting other elements into another crystal's structure, and relaxing or resizing it with learned potentials", "space_group": "C2/m", "cell": {"a": 14.13, "b": 3.775, "c": 15.104, "beta": 111.21}, "sites": [["Gd", "4i", 0.1233, 0, 0.6483], ["Gd", "4i", 0.2816, 0, 0.9139], ["Gd", "4i", 0.3555, 0, 0.577], ["Gd", "4i", 0.4479, 0, 0.1794], ["Sn", "2a", 0, 0, 0], ["Sn", "4i", 0.1624, 0, 0.2498], ["O", "4i", 0.1229, 0, 0.7941], ["O", "4i", 0.1682, 0, 0.5123], ["O", "4i", 0.2954, 0, 0.0672], ["O", "4i", 0.4711, 0, 0.3633]]}}, "notes_on_the_results": {"notes": ["Through their 4 O, Gd1 and Gd3 each share edges with 2 Gd, and corners with 8 Gd (Gd–O–Gd 95 to 122°). Through their 4 O, Gd2 and Gd4 each share edges with 4 Gd, and corners with 4 Gd (Gd–O–Gd 95 to 118°). That count leaves out Sn.", "The formation energy is relative to ferromagnetic hcp Gd, grey Sn and O₂ molecules.", "The relaxed crystal is itself among the listed phases, one built by analogy with a form of Gd₈Sb₃O₈.", "The magnetic order is undecided, since the lowest states are too close to rank with confidence.", "Its electrons could fill whole bands, but these overlap the next by at least 1.95 eV."]}, "run_times": {"relaxation_and_ground_state": ["The learned potential PET-OMat, first guess at the structure, which DFT may not use (19 atoms): 9 s on 4 vCPUs (Intel Xeon).", "r²SCAN single point (19 atoms, 36 k-points, spin-polarised): 30 s on 4 vCPUs (AMD EPYC).", "r²SCAN single point, 58 runs (spin-polarised): from 14 s (19 atoms, 120 k-points, light settings) to 1.9 min (19 atoms, 324 k-points) on 16 vCPUs, summing to 31 min.", "r²SCAN relaxation (19 atoms, 120 k-points, spin-polarised, 6 steps): 44 s on 16 vCPUs (AMD EPYC).", "r²SCAN single point with band energies (19 atoms, 324 k-points, bands at 177 k-points, spin-polarised): 3.0 min on 16 vCPUs (AMD EPYC).", "r²SCAN single point with density of states (19 atoms, 64 k-points, 512-point k-mesh for the density of states, spin-polarised): 79 s on 16 vCPUs (AMD EPYC).", "r²SCAN+SOC single point with density of states (19 atoms, 64 k-points, 512-point k-mesh for the density of states): 28 min on 16 vCPUs (AMD EPYC).", "Together these used 17 vCPU-hours."]}}